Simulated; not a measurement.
{"formula": "Zn2SeS", "space_group": "R3m", "property": "point defect", "of": {"defect": "interstitial H"}, "method": {"name": "HSE06 supercell at one k-point, with the atoms held where r²SCAN left them after a search in PBEsol, and corrected for its size", "program": "VASP 6.6.1, with our DFT code for the band gap and the permittivities, and pydefect 0.10.1 for the correction", "known_error": "Hydrogen's levels were 0.09 eV from measured ones on average in eight semiconductors."}, "notes": ["Charges from +1 to −1 were calculated, in a supercell of 48 atoms whose images lie 10.3 Å apart. There, at one mean-value k-point, away from Γ, VASP relaxed eleven defect structures with PBEsol, and then, with r²SCAN, the best at each charge that the defect held. A relaxation stops, often at its first step in the second functional, once it is predicted to gain under 4 meV more in the first or 8 meV in the second, and that gain is counted. One that runs out of steps may have up to 50 meV left. The size correction (after Kumagai and Oba) uses a static permittivity of 9.0 to 9.1 by axis.", "Only its likeliest places were calculated, so a lower one may have been missed. Only the nearest neighbours are listed, so longer bonds may be left out.", "The remaining notes are on the crystal's structure and ground state.", "The gap in r²SCAN is typically 20 to 30% too narrow, by our tests."], "caution": "Some of these results are doubtful; see the notes after them.", "structure": {"cell": {"a": 3.908, "c": 19.163}, "sites": [["Zn", "3a", 0, 0, 0], ["Zn", "3a", 0, 0, 0.4926], ["Se", "3a", 0, 0, 0.6207], ["S", "3a", 0, 0, 0.1216]], "relaxed_in": "r²SCAN", "starting_structure": "a calculated one from the Materials Project"}, "values": {"host_band_gap_eV": 2.61, "stable_charges": [1, -1], "transition_levels": [{"charges": "+1/-1", "above_valence_band_eV": 1.77, "below_conduction_band_eV": 0.85}]}, "ground_state": {"method": "r²SCAN", "program": "our DFT code", "energy_above_hull_meV_per_atom": 13, "magnetic_order": "none"}, "notes_on_the_results": {"notes": ["VASP then ran HSE06 on four of the defect's structures and on the perfect cell, with the atoms held. Those are the states that were stable in r²SCAN or might become so, and the hybrid hasn't tested any other charge. The valence-band top is the perfect cell's highest level, moved by r²SCAN's step from its k-point to the true top, and the gap of 2.6 eV is HSE06's by our DFT code.", "As the Fermi level rises through the gap, the defect's charge goes from +1 to −1. (+1/−1) lies 1.77 eV above the valence-band top and 0.85 eV below the conduction-band bottom. It takes more than one electron at once (negative U), and there the charge 0 lies 0.64 eV higher.", "Counting from the valence-band top, the study from r²SCAN's energies, in the same gap, has (+1/−1) at 1.66 eV.", "At a charge of +1, it has 1 S at 1.35 Å, and one Zn atom has moved 0.8 Å away from it. At a charge of −1, it has 2 Zn at 1.70 to 1.80 Å.", "HSE06 often makes so wide a gap too narrow, by a few tenths of an eV or, in the widest, by over 2 eV, so levels may lie further from one edge or both than is given, and one just inside the true gap may be missed.", "Another form of this crystal is 3 meV per atom lower, so this one may be unstable to a distortion that this supercell can't hold."]}, "run_times": {"this_property": ["Our DFT code, r²SCAN single point (4 atoms, 108 k-points): 5 s on 4 vCPUs (AMD EPYC).", "Our DFT code, HSE06 single point (4 atoms, 108 k-points): 12 s on 16 vCPUs (AMD EPYC).", "Our DFT code, r²SCAN single point with band energies (4 atoms, 256 k-points, bands at 4 k-points): 6 s on 4 vCPUs (AMD EPYC).", "Our DFT code, r²SCAN DFPT Γ-point phonons, permittivity and Born charges with their ground state (4 atoms, 196 k-points, further k-points of its own for the field's response): 41 s on 4 vCPUs (AMD EPYC).", "pydefect, finite-size charge corrections, 17 runs: 2 to 3 s each on 4 vCPUs (AMD EPYC), summing to 40 s.", "Its runs, timed or not, include those on the perfect crystal, and the semilocal search for the defect's structures."]}}